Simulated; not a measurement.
{"formula": "Fe2TaS3", "space_group": "P2_1/m", "property": "one free layer's structure and bands, and the energy to peel it off the crystal", "method": {"name": "r²SCAN+rVV10", "program": "dft", "known_error": "Layers with moments or a Hubbard U are all but untested against measurement, and in our tests of r²SCAN+rVV10 on others its exfoliation energies lay within the wide scatter of measurements for three crystals and 35% under the one measurement for a fourth, and of gapless layers only graphene has been compared, whose work function it put 0.3 eV too low."}, "notes": ["The layer's values leave out spin–orbit coupling.", "The free layer keeps the order of spins that it has within the crystal, and no other was tried.", "r²SCAN can give a metal moments that the real one lacks, so the layer's may be false, and so may the bands that it has with them.", "The shortest contact between the crystal's layers is S–S.", "The layer was relaxed with about 14 Å of vacuum between its images, keeping its symmetry, and wasn't tested for distortions or unstable vibrations. Its cell is converged to about 0.3% by its stress, with any steps made between relaxations in fixed cells.", "The space group and the ground state are the bulk crystal's, as are the sizes of the errors in the later notes, though their warnings about the method hold for the layer too.", "The remaining notes are on the crystal's structure and ground state.", "Without a U, r²SCAN+rVV10 can turn an insulating sulfide or selenide with moments into a metal, as r²SCAN did GaV₄S₈ in our tests, though most such metals had no gap in HSE06 either.", "r²SCAN+rVV10 can give a metal moments that are too large, or that the real one lacks, and can choose the wrong order.", "r²SCAN puts the magnetic metals Cr, Fe and Co too low in energy beside many of their compounds, so this crystal's energy above the hull may be too high."], "caution": "Some of these results are doubtful; see the notes after them.", "structure": {"free_layer": {"layer_group_in_its_standard_setting": "p2_1/m11", "cell": {"a": 3.374, "b": 10.657, "gamma": 90.0}, "columns": ["element", "x", "y", "height_Å", "moment_within_its_sphere_μB"], "atoms": [["Fe", 0.75, 0.9681, -0.758, 2.78], ["Fe", 0.75, 0.5876, -0.045, 2.55], ["Fe", 0.25, 0.4124, 0.045, 2.55], ["Fe", 0.25, 0.0319, 0.758, 2.78], ["Ta", 0.75, 0.2256, -0.315, -0.31], ["Ta", 0.25, 0.7744, 0.315, -0.31], ["S", 0.25, 0.0997, -1.679, 0.05], ["S", 0.75, 0.4173, -1.555, 0.02], ["S", 0.75, 0.7583, -1.471, 0.04], ["S", 0.25, 0.2417, 1.471, 0.04], ["S", 0.25, 0.5827, 1.555, 0.02], ["S", 0.75, 0.9003, 1.679, 0.05]], "relaxed_in": "r²SCAN+rVV10"}, "bulk_crystal": {"cell": {"a": 6.927, "b": 3.376, "c": 9.422, "beta": 99.92}, "sites": [["Fe", "2e", 0.0548, 0.25, 0.4271], ["Fe", "2e", 0.5964, 0.25, 0.0838], ["Ta", "2e", 0.2545, 0.25, 0.7124], ["S", "2e", 0.5877, 0.25, 0.8336], ["S", "2e", 0.7149, 0.25, 0.4849], ["S", "2e", 0.9299, 0.25, 0.176]], "relaxed_in": "r²SCAN+rVV10", "starting_structure": "a guess, made by putting other elements into a known structure and scaling its cell"}}, "values": {"exfoliation_energy_meV_per_Å2": 20.9, "exfoliation_energy_meV_per_atom": 63, "exfoliation_energy_from_a_better_stacking_meV_per_Å2": 21.3, "layer_band_gap_eV": 0.0, "layer_states_at_fermi_level_per_eV_per_atom": 0.21, "layer_band_overlap_eV": 0.31, "layer_work_function_eV": 4.95, "layer_magnetic_order": "ferrimagnetic", "layer_net_moment_μB_per_formula_unit": 4.95, "layer_thickness_between_outermost_nuclei_Å": 3.36, "layer_strain_when_freed_percent": {"least": -0.3, "greatest": -0.1}, "layer_spacing_in_the_crystal_Å": 6.01, "shortest_contact_between_layers_Å": 3.48}, "ground_state": {"method": "r²SCAN+rVV10", "program": "dft", "energy_above_hull_meV_per_atom": 158, "magnetic_order": "ferrimagnetic", "kind_of_order_is_decided_in_this_method": false}, "notes_on_the_results": {"notes": ["By an estimate from runs of rigid layers, the crystal would gain 0.4 meV/Å² by sliding its layers to another stacking.", "The layer's bands overlap only slightly, and the method makes gaps too narrow, so the real layer may have one.", "The remaining notes are on the crystal's structure and ground state.", "The magnetic order is undecided, since the lowest states are too close to rank with confidence."]}, "run_times": {"this_property": ["r²SCAN+rVV10 single point, 11 runs (12 atoms, spin-polarised): from 18 s (96 k-points, cell with vacuum) to 1.7 min (1,056 k-points) on 16 vCPUs (AMD EPYC), summing to 12 min.", "r²SCAN+rVV10 relaxation in a fixed cell, 4 runs (12 atoms, 96 k-points, spin-polarised, cell with vacuum): from 29 s to 35 s (both of those: 5 steps) on 16 vCPUs (AMD EPYC), summing to 2.1 min.", "r²SCAN+rVV10 single point with band energies, 3 runs (12 atoms, 102 k-points, spin-polarised, cell with vacuum): from 22 s (bands at 15 k-points) to 35 s (bands at 100 k-points) on 16 vCPUs (AMD EPYC), summing to 83 s.", "Together these used 4.0 vCPU-hours."]}}